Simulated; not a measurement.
{"film": "amorphous SnO₂", "guest": "Y", "charge": "+3", "method": "Plane-wave PAW DFT in our DFT code, at Γ, in fixed periodic cells with one added atom of the guest. Many starts were proposed by a learned potential, and r²SCAN found every structure here, with a cutoff of 330 eV, coarse grids and a held total spin. Energies are single points at those structures, with a free spin and the program's search for lower electronic states, in r²SCAN, r²SCAN+rVV10 and PBEsol at 570 eV, and in HSE06 and DD-PBE0 at 510 eV. (The cutoffs are smooth, and the program's warnings quote their upper ends, 10% higher.) Another method may prefer another site, spin or path than r²SCAN's. DD-PBE0 is PBE0 with 1/ε∞ of exact exchange, here 0.23. A full shell with a wide gap was tested for a magnetic state only in r²SCAN. There is no spin–orbit coupling, and no thermal or zero-point term. A cell's highest filled and lowest empty Kohn–Sham levels are given where they lie at the guest, shifted for its images, which can put them outside the gap.", "cells": "The film is modelled by 6 periodic cells, with no surface, which were chosen from 8 for a low energy and a wide gap. First the learned potential PET-MAD-S 1.6 quenched them from the melt at a median rate of about 60 K/ps, with springs to keep hot anions from pairing. r²SCAN, in an earlier build of our DFT code, then aged each by keeping whichever of over 100 local disturbances lowered it, and r²SCAN+rVV10 relaxed it to zero stress. This record uses 2 of them.", "check_against_measurements": "This film and charge haven't been checked. In the method's main check, which it missed, singly charged ions' barriers in SiO₂ and As₂Se₃ were about a quarter too low. Six looser comparisons were from 56% too low to 31% too high, and four disputed or doubtful measurements were missed by factors of 2 to 9.", "known_errors": "Cells' barriers scatter by a median 21% of their mean. A missed chain leaves a barrier too high, and a missed site too low. Searched twice as hard from another seed, 11 barriers under 2.8 eV moved by a mean of 7% (37% at worst). Higher ones are usually too high: 11 moved by a mean of 12% (39% at worst), mostly downwards. The RPA, at r²SCAN's structures, differed from 113 full shells' barriers by a mean of 4%, and VASP's r²SCAN from 14 barriers by 1%. In cells four times as large, 9 barriers at charge +1 moved by a mean of 1.4%, and 3 other saddles weren't found again. Real films have rarer and deeper traps, and other defects, than a few small cells do.", "film_alone": {"atoms_in_a_cell": {"O": 70, "Sn": 35}, "density_g_per_cm3": 6.86, "r²SCAN_permittivity_at_Γ_as_a_median_of_three_cells": {"static": 14.66, "optical": 4.26}, "gap_at_Γ_eV": {"r²SCAN": 1.22, "r²SCAN+rVV10": 1.19, "PBEsol": 0.62, "HSE06": 2.26, "DD-PBE0": 2.8}}, "definitions": "A cell's barrier is the highest top on the lowest chain of hops found that takes the guest from its lowest site to a site at least 10 Å away, and counts from the lowest site. The search, in r²SCAN, pulled the guest from the low sites in many directions, ran elastic bands between some of them, converged the saddles that mattered, and relaxed to both sides of each. The other methods were run only at the first site and r²SCAN's one or two highest tops, so they can miss their own highest. It's that atom's own barrier, with no field and no other defect. The charge is the whole cell's, and the barrier has no correction for its images. The film's strain energy is that of its atoms as they stand, with the guest taken away, over the untouched film. Its lasting change compares the last site with the first, each emptied and relaxed. Two of the film's atoms count as bonded up to 0.33 Å over their covalent radii's sum, unless both are Si, Ge, B or P and they share two or more N, O or C neighbours. A bond is listed as broken or made only if their distance also changes by over 0.5 Å, and a metal's contacts with metals, Si or Ge aren't listed.", "this_charge's_mean_energy_over_the_stablest_at_mid-gap_eV": {"r²SCAN": 0.0, "HSE06": 0.0}, "methods_spread_percent_of_r²SCAN's": 10, "methods_agree_on_the_cells'_order": true, "by_cell": {"cell 1": {"search": "5 paths that a learned potential proposed, 328 pulls and 15 bands met 183 sites and 35 converged saddles, in 17,474 force calls, of which the last 5,364 gained little or nothing.", "r²SCAN": {"lowest_site": {"film's_bonds_changed": {"broken": {"Sn–O": 17}, "made": {"Sn–O": 15}}, "neighbours_Å": "O 2.13, O 2.24, O 2.28, O 2.31, O 2.37, O 2.78, O 2.94, O 3.01", "guest's_Bader_charge_e": 2.28, "cell's_moment_μB": 0, "film's_strain_energy_eV": 4.05, "atoms_within_3.6_Å_of_the_guest_xyz": "O 0.10 2.12 0.21; O -1.41 -1.31 -1.15; O 2.15 -0.08 -0.74; O 0.70 -2.19 0.25; O 0.47 0.27 2.31; O -0.10 0.35 -2.76; O -2.70 -0.26 1.15; O -2.34 1.36 -1.32; Sn 1.37 2.08 1.95; Sn -2.43 -2.13 0.32; Sn 2.22 -2.09 -1.18; Sn -0.71 -1.63 -3.04"}, "highest_top": {"distance_from_the_lowest_site_Å": 7.6, "film's_bonds_changed_since_then": {"broken": {"Sn–O": 20}, "made": {"Sn–O": 22}}, "neighbours_Å": "O 2.13, O 2.22, O 2.23, O 2.25, O 2.25, O 2.82, O 3.02", "guest's_Bader_charge_e": 2.23, "cell's_moment_μB": 0, "film's_strain_energy_eV": 7.99, "atoms_within_3.6_Å_of_the_guest_xyz": "O -1.06 1.29 1.32; O 1.54 0.10 1.59; O 1.32 -1.73 -0.50; O 0.15 2.10 -0.77; O -0.04 0.13 -2.24; O 2.46 0.54 -1.28; Sn -1.78 2.30 -0.34; O -2.91 0.54 -0.58; Sn 3.04 -0.68 0.21; O -0.84 -3.05 0.20; Sn 0.43 -1.67 -2.82; O -2.67 -0.92 1.85; Sn 1.06 -3.07 0.98; Sn 1.19 1.80 -2.62; O -0.23 -2.36 2.51; Sn -1.84 0.60 2.97"}, "hops": [{"top_eV": 3.27, "neighbours_at_the_top_Å": "O 2.11, O 2.22, O 2.30, O 2.44, O 2.48, O 2.51, O 2.63, O 3.01", "next_site_eV": 2.3, "neighbours_there_Å": "O 2.10, O 2.25, O 2.30, O 2.30, O 2.34, O 2.40, O 2.66, O 3.02", "guest_moves_Å": 1.4, "film's_largest_move_Å": 2.2, "lesser_sites_passed": 1}, {"top_eV": 3.42, "top_is": "the highest point of a pull or a band, as no saddle converged", "neighbours_at_the_top_Å": "O 2.02, O 2.21, O 2.31, O 2.42, O 2.58, O 2.66, O 2.75", "next_site_eV": 1.96, "neighbours_there_Å": "O 2.13, O 2.18, O 2.25, O 2.32, O 2.50, O 2.63, O 2.69", "guest_moves_Å": 2.2, "film's_largest_move_Å": 1.0, "lesser_sites_passed": 4}, {"top_eV": 3.18, "neighbours_at_the_top_Å": "O 2.10, O 2.13, O 2.14, O 2.27, O 2.45, O 2.78, O 3.04, O 3.13", "next_site_eV": 2.4, "neighbours_there_Å": "O 2.14, O 2.17, O 2.22, O 2.25, O 2.28, O 2.36, O 2.54", "guest_moves_Å": 2.2, "film's_largest_move_Å": 1.2, "lesser_sites_passed": 3}, {"top_eV": 3.67, "neighbours_at_the_top_Å": "O 2.05, O 2.19, O 2.26, O 2.31, O 2.37, O 2.60, O 2.71, O 3.11, O 3.15", "next_site_eV": 2.03, "neighbours_there_Å": "O 2.19, O 2.24, O 2.29, O 2.32, O 2.36, O 2.42, O 2.45, O 2.69", "guest_moves_Å": 2.8, "film's_largest_move_Å": 1.3, "lesser_sites_passed": 1}, {"top_eV": 4.91, "neighbours_at_the_top_Å": "O 2.13, O 2.22, O 2.23, O 2.25, O 2.25, O 2.82, O 3.02", "next_site_eV": 1.02, "neighbours_there_Å": "O 2.17, O 2.20, O 2.26, O 2.28, O 2.38, O 2.46, O 2.70, O 2.70", "guest_moves_Å": 5.4, "film's_largest_move_Å": 1.8, "lesser_sites_passed": 4}, {"top_eV": 3.12, "neighbours_at_the_top_Å": "O 2.10, O 2.12, O 2.15, O 2.29, O 2.70, O 2.74, O 2.86, O 2.98", "next_site_eV": 1.57, "neighbours_there_Å": "O 2.17, O 2.34, O 2.39, O 2.42, O 2.43, O 2.46, O 2.56, O 2.64, O 2.86", "guest_moves_Å": 3.2, "film's_largest_move_Å": 1.8, "lesser_sites_passed": 1}], "film's_bonds_changed_at_the_end": {"broken": {"Sn–O": 22}, "made": {"Sn–O": 23}}, "lasting_change_in_the_film_eV": 0.88}}, "cell 2": {"search": "5 paths that a learned potential proposed, 134 pulls and 9 bands met 117 sites and 21 converged saddles, in 8,829 force calls, of which the last 4,783 gained little or nothing.", "r²SCAN": {"lowest_site": {"film's_bonds_changed": "none", "neighbours_Å": "O 2.18, O 2.19, O 2.22, O 2.36, O 2.38, O 2.48, O 2.58, O 2.79", "guest's_Bader_charge_e": 2.23, "cell's_moment_μB": 0, "film's_strain_energy_eV": 3.42, "atoms_within_3.6_Å_of_the_guest_xyz": "O 0.84 -1.14 -1.66; O -1.98 0.93 0.11; O 1.21 0.30 1.83; O 0.54 -2.05 1.04; O 0.01 2.22 0.87; O -0.15 1.42 -2.03; O 2.20 1.15 -0.71; O -1.45 -0.42 2.34; Sn -1.45 2.75 -0.48; Sn 1.73 0.49 -2.58; Sn -0.18 1.26 2.89; O -2.56 -1.95 0.28; Sn 1.70 -2.70 -0.78; Sn -1.32 -2.42 1.84; O -2.40 -0.38 -2.28; O 3.05 -1.45 0.33; Sn 2.25 -1.37 2.18; Sn -3.47 -0.14 -0.53; Sn 2.11 2.81 0.53"}, "highest_top": {"distance_from_the_lowest_site_Å": 5.1, "film's_bonds_changed_since_then": {"broken": {"Sn–O": 11}, "made": {"Sn–O": 9}}, "neighbours_Å": "O 2.03, O 2.11, O 2.27, O 2.33, O 2.33, O 2.88, O 2.95", "guest's_Bader_charge_e": 2.22, "cell's_moment_μB": 0, "film's_strain_energy_eV": 6.28, "atoms_within_3.6_Å_of_the_guest_xyz": "O -0.25 -0.96 1.78; O 1.10 -0.29 -1.77; O -1.28 1.74 0.69; O 1.11 1.33 1.56; O -1.65 -0.33 -1.62; Sn -0.89 0.84 2.59; O 2.73 -0.83 0.36; O 0.43 -2.63 -1.26; O -2.70 -1.07 1.16; Sn 1.22 1.56 -2.51; O 1.34 2.80 -0.88; Sn 2.33 -1.97 -1.18; Sn 0.35 3.17 0.90; Sn -0.36 -1.60 -2.89; O -0.75 2.17 -2.47"}, "hops": [{"top_eV": 0.89, "neighbours_at_the_top_Å": "O 2.10, O 2.23, O 2.33, O 2.41, O 2.42, O 2.51, O 3.02, O 3.03, O 3.04", "next_site_eV": 0.22, "neighbours_there_Å": "O 2.15, O 2.31, O 2.31, O 2.34, O 2.38, O 2.44, O 2.50, O 2.63", "guest_moves_Å": 1.9, "film's_largest_move_Å": 1.1, "lesser_sites_passed": 3}, {"top_eV": 5.19, "neighbours_at_the_top_Å": "O 2.03, O 2.11, O 2.27, O 2.33, O 2.33, O 2.88, O 2.95", "next_site_eV": 2.05, "neighbours_there_Å": "O 2.10, O 2.19, O 2.19, O 2.38, O 2.41, O 2.50, O 2.51, O 2.98", "guest_moves_Å": 5.0, "film's_largest_move_Å": 1.3}, {"top_eV": 2.83, "neighbours_at_the_top_Å": "O 2.10, O 2.12, O 2.30, O 2.38, O 2.59, O 2.80, O 2.89", "next_site_eV": 1.9, "neighbours_there_Å": "O 2.10, O 2.19, O 2.22, O 2.44, O 2.47, O 2.50, O 2.57", "guest_moves_Å": 2.3, "film's_largest_move_Å": 0.9, "lesser_sites_passed": 1}, {"top_eV": 2.19, "neighbours_at_the_top_Å": "O 2.10, O 2.16, O 2.18, O 2.52, O 2.80, O 2.87, O 3.01, O 3.02, O 3.13", "next_site_eV": 0.71, "neighbours_there_Å": "O 2.15, O 2.21, O 2.25, O 2.29, O 2.45, O 2.58, O 2.73", "guest_moves_Å": 1.5, "film's_largest_move_Å": 1.5, "lesser_sites_passed": 1}, {"top_eV": 2.87, "neighbours_at_the_top_Å": "O 2.14, O 2.17, O 2.18, O 2.26, O 2.29, O 2.75, O 3.09", "next_site_eV": 1.76, "neighbours_there_Å": "O 2.26, O 2.29, O 2.33, O 2.36, O 2.36, O 2.39, O 2.47, O 2.54, O 2.62", "guest_moves_Å": 3.2, "film's_largest_move_Å": 3.2, "lesser_sites_passed": 2}, {"top_eV": 2.43, "neighbours_at_the_top_Å": "O 2.22, O 2.22, O 2.27, O 2.39, O 2.43, O 2.48, O 2.53, O 2.59, O 3.05, O 3.08", "next_site_eV": 1.84, "neighbours_there_Å": "O 2.15, O 2.19, O 2.33, O 2.41, O 2.43, O 2.50, O 2.58, O 2.92", "guest_moves_Å": 1.0, "film's_largest_move_Å": 1.6}], "film's_bonds_changed_at_the_end": {"broken": {"Sn–O": 8}, "made": {"Sn–O": 4}}, "lasting_change_in_the_film_eV": 2.13}}}, "doubts": ["Some of these results are doubtful; see the notes after them."], "notes_on_the_results": {"doubts": ["At the lowest site in cell 1, in PBEsol, an electron lies in the film, away from the guest.", "In cell 2 the guest leaves the film damaged, so a lower way probably exists, which may be a collective one."]}, "run_times": ["further relaxations at one charge, in r²SCAN at the searches' cutoff, in our DFT code, 2 runs (106 atoms): 65 to 79 s each on one H100.", "a stretch of the search for hops, in r²SCAN at the searches' cutoff, in our DFT code, 4 runs (106 atoms): 401 to 1,337 s each on one H100.", "searches for saddles and their ends with a learned potential, and not DFT, 4 runs (106 atoms): 779 to 900 s each on one shared H100.", "saddles from proposed paths, in r²SCAN at the searches' cutoff, in our DFT code, 2 runs (106 atoms): 99 to 152 s each on one H100.", "bands that could complete a lower chain, in r²SCAN at the searches' cutoff, in our DFT code (106 atoms): 70 s on one H100.", "single points in r²SCAN, with the search for lower states, in our DFT code, 8 runs (105 to 106 atoms): 128 to 714 s each on 8 vCPUs (AMD EPYC 9755).", "single points in r²SCAN, then r²SCAN+rVV10, then PBEsol, with the search for lower states, in our DFT code, 4 runs (106 atoms): 194 to 370 s each on 8 vCPUs (AMD EPYC 9755).", "single points in HSE06, then DD-PBE0, with the search for lower states, in our DFT code, 4 runs (106 atoms): 27 to 46 s each on one H100.", "relaxations of the film with the guest taken out, in r²SCAN at the searches' cutoff, in our DFT code, 2 runs (105 atoms): 420 to 769 s each on 4 vCPUs (AMD EPYC 9755)."]}